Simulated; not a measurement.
{"formula": "CrVO3", "space_group": "P1", "property": "band gap", "method": {"name": "HSE06, without phonons or spin–orbit coupling", "program": "dft", "known_error": "In our tests on 44 magnetic insulators of 3d metals, HSE06 missed the measured gap, mostly an edge of absorption, by 0.7 eV on average, and was usually too wide."}, "notes": ["Whether the gap is direct is judged in the zone of the magnetic cell, which is twice as large as the crystal's primitive cell and folds its bands.", "HSE06 can hold up moments and open a false gap in a compound that is really a metal, as many with one d electron or a mixed valence are.", "The remaining notes are on the crystal's structure and ground state.", "r²SCAN+U can choose the wrong magnetic order, or give one to a crystal that really has none."], "structure": {"cell": {"a": 5.005, "b": 5.431, "c": 7.354, "alpha": 83.52, "beta": 90.01, "gamma": 89.93}, "sites": [["Cr", "1a", 0, 0, 0], ["Cr", "1a", -0.0018, 0.6114, 0.3066], ["Cr", "1a", -0.0001, 0.607, 0.8083], ["Cr", "1a", 0.4989, 0.1105, 0.3045], ["V", "1a", 0.4984, 0.1046, 0.8033], ["V", "1a", 0.4995, 0.5041, 0.0082], ["V", "1a", 0.4995, 0.5067, 0.5057], ["V", "1a", 0.9971, 1.0085, 0.4998], ["O", "1a", 0.1487, 0.6516, 0.5573], ["O", "1a", 0.1529, 0.957, 0.2501], ["O", "1a", 0.1925, 0.3046, 0.9063], ["O", "1a", 0.304, 0.8036, 0.9049], ["O", "1a", 0.3418, 0.4559, 0.2542], ["O", "1a", 0.3531, 0.1502, 0.5567], ["O", "1a", 0.6525, 0.1502, 0.0561], ["O", "1a", 0.656, 0.4584, 0.7521], ["O", "1a", 0.6901, 0.8063, 0.3984], ["O", "1a", 0.8051, 0.3068, 0.3995], ["O", "1a", 0.8484, 0.6526, 0.058], ["O", "1a", 0.8527, 0.9563, 0.7497]], "relaxed_in": "r²SCAN+U (U = 1 eV on Cr and 1 eV on V)", "starting_structure": "a calculated one from the Materials Project"}, "values": {"band_gap_eV": 2.47, "gap_type": "direct", "least_direct_gap_eV": 2.47, "sizes_of_the_largest_moments_within_atomic_spheres_μB": {"Cr": 2.45, "V": 1.52}}, "ground_state": {"method": "r²SCAN+U", "program": "dft", "energy_above_hull_meV_per_atom": 9, "band_gap_eV": 1.06, "magnetic_order": "antiferromagnetic"}, "run_times": {"this_property": ["HSE06 single point with band energies (40 atoms, 18 k-points, bands at 6 k-points, spin-polarised): 5.8 min on 16 vCPUs (Intel Xeon)."]}}